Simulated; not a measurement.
{"formula": "SrInGa", "space_group": "C2/m", "property": "relaxed structure and formation energy", "method": {"name": "r²SCAN", "program": "dft", "known_error": "On alloys and other crystals with few anions or none in our tests, it missed measured formation enthalpies by 0.05 eV per atom and volumes by 1.5% on average. Its competing phases and elements may have used any of our builds. Put on one zero, their energies agreed within 0.13 meV per atom in nine of ten, but about one magnetic run in fifty ended in another state."}, "notes": ["A learned potential took the relaxation's first steps, and DFT finished it. No distortion of lower symmetry was looked for, except any that an order of spins or orbitals brings, so the crystal may be unstable against one.", "The hull is built from a list of measured and predicted phases of these elements, in the same method. Most of those were relaxed by a learned potential and then loosely by DFT, which in a few left the potential's cell as it was.", "The states at the Fermi level are averaged over about 0.1 eV.", "The formation energy is relative to fcc Sr (ferromagnetic in r²SCAN, unlike the real metal; the moments lower that metal by about 8 meV per Sr atom), tetragonal In and α-Ga."], "values": {"formation_energy_eV_per_atom": -0.557, "energy_above_hull_meV_per_atom": 55, "cohesive_energy_eV_per_atom": 2.9, "band_gap_eV": 0.0, "states_at_fermi_level_per_eV_per_atom": 0.24, "unenhanced_sommerfeld_coefficient_mJ_per_K2_per_mol_of_atoms": 0.57, "density_g_per_cm3": 5.66, "volume_Å3_per_atom": 26.64, "magnetic_order": "none", "dimensions_of_bonding": 3, "is_polar": false, "nearest_neighbours_Å": {"Ga–Ga": 2.65, "In–Ga": 2.86, "Sr–Ga": 3.3}, "neighbours": {"Sr": "6 Ga at 3.30 to 3.60 Å, 6 In at 3.35 to 3.68 Å and 4 Sr (1 at 4.04, 1 at 4.08 and 2 at 4.12 Å)", "In": "3 Ga (2 at 2.86 and 1 at 2.95 Å), 1 In at 3.00 Å and 6 Sr at 3.35 to 3.68 Å", "Ga": "1 Ga at 2.65 Å, 3 In (2 at 2.86 and 1 at 2.95 Å) and 6 Sr at 3.30 to 3.60 Å"}, "lowest_mixture_of_other_formulas": [{"formula": "SrGa2", "space_group": "P6/mmm", "share_of_atoms": 0.5, "formation_energy_eV_per_atom": -0.602, "structure_is_from": "the Materials Project"}, {"formula": "SrIn2", "space_group": "P6_3/mmc", "share_of_atoms": 0.5, "formation_energy_eV_per_atom": -0.621, "structure_is_from": "the Materials Project"}], "energy_above_that_mixture_meV_per_atom": 55}, "structure": {"cell": {"a": 11.446, "b": 4.885, "c": 7.968, "beta": 134.16}, "sites": [["Sr", "4i", 0.0478, 0, 0.2992], ["In", "4i", 0.3309, 0, 0.9021], ["Ga", "4i", 0.349, 0, 0.29]], "relaxed_in": "r²SCAN", "before_relaxation": {"source": "a calculated one from the Alexandria database", "space_group": "C2/m", "cell": {"a": 11.542, "b": 4.886, "c": 7.976, "beta": 133.14}, "sites": [["Sr", "4i", 0.0501, 0, 0.3023], ["In", "4i", 0.3308, 0, 0.902], ["Ga", "4i", 0.3484, 0, 0.2944]]}}, "notes_on_the_results": {"notes": ["Another structure of this formula, one built by analogy with a form of SrGaAl, in space group P-6m2, lies 13 meV per atom above the crystal.", "No moments survive from a start with parallel spins.", "Its electrons could fill whole bands, but these overlap the next by at least 0.91 eV."]}, "run_times": {"relaxation_and_ground_state": ["The learned potential PET-MAD, first guess at the structure, which DFT may not use (6 atoms): 12 s on 4 vCPUs (AMD EPYC).", "r²SCAN single point, 4 runs (6 atoms): from 9 s (180 k-points, light settings) to 20 s (576 k-points) on 4 vCPUs (AMD EPYC), summing to 56 s.", "r²SCAN relaxation, 2 runs (6 atoms, 6 steps): 12 s (256 k-points) and 20 s (576 k-points) on 16 vCPUs (AMD EPYC).", "r²SCAN single point with band energies (6 atoms, 288 k-points, bands at 368 k-points): 13 s on 16 vCPUs (AMD EPYC).", "Together these used 17 vCPU-minutes."]}}